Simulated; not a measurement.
{"material": "amorphous Sc₀.₉Al₀.₁O₁.₅ on 4H-SiC", "family": "amorphous insulators on GaN and silicon carbide", "design": {"channel": "4H-SiC", "host": "Sc", "guest": "Al", "share": 0.1, "nitrogen": 0}, "what": "one periodic stack of amorphous Sc₀.₉Al₀.₁O₁.₅ and 4H-SiC(0001), with two interfaces", "formula": "Al4Sc36C120H24O72Si120", "method": "Quenched from the melt with the learned potential PET-MAD, and partly relaxed in r²SCAN with the channel's inner planes held. The barriers use this stack's line-up, HSE06 edges for the channel, and dielectric-dependent PBE0 edges for the vibrating glass. The channel is two mirrored halves, whose backs are capped with hydrogen and face each other across a gap.", "check_against_measurements": {"summary": "Barriers for holes were compared with 18 photoemission values from three groups, mostly of simple oxides on GaN. A change of insulator within one group's values was 0.63 eV off, against 1.03 eV for predicting no change, but among the metal oxides alone it was hardly better than predicting no change. Barriers for electrons failed the same check (1.6 eV off, no better than no change), and oxynitrides, the interface's own dipole and the other properties are unchecked.", "properties": {"barrier for holes": {"bar": "missed, with an error in a change of 0.63 eV, where 0.5 was allowed and predicting no change gives 1.03", "least_change_taken_as_resolved": "0.65 eV"}}, "failed": {"barrier for electrons": "an error in a change of 1.63 eV, against a bar of 0.50 and 1.60 for predicting no change"}}, "known_limit": "Against 12 measured cases on GaN and SiC, ten of this method's conduction edges were within about 0.8 eV, as often high as low. MgO's was about 3 eV too low, and that of an oxide of Al and Ti 1.5 eV too high. So a change in the barrier for electrons between insulators was no better than predicting none.", "caveats": ["By our own rule, a cell is partly crystallised if its cations' strongest Bragg peak is over half a perfect crystal's. Glassy ones have 0.15 to 0.4 of it, and some lie between.", "The hybrid's gaps of these glasses can miss those of real films by about 2 eV either way. Silica's is 9.9 eV against a measured 8.9 (Afanas'ev and Stesmans, 2000), and MgO's barriers on GaN are 2.3 eV for holes and 0.1 for electrons, against a measured 1.2 and 2.8 (Supardan and colleagues, 2019)."], "quench_ps": 13.8, "partly_crystallised": false, "strongest_bragg_peak_of_the_cations": 0.255, "barriers_ev": {"electrons": 0.503, "holes": 2.32}, "r2scan_gap_at_one_k_point_ev": 2.573, "largest_force_left_ev_angstrom": 0.069, "structure_from_learned_potential": {"lattice_angstrom": [[9.228, 5.328, 0.0], [-9.228, 5.328, 0.0], [0.0, 0.0, 46.137]], "sites_fractional": [["Si", 0.0026, 0.5046, 0.5944], ["Si", 0.1725, 0.8355, 0.5946], ["Si", 0.0023, 0.0023, 0.5928], ["Si", 0.168, 0.3353, 0.5931], ["Si", 0.3317, 0.6679, 0.5944], ["Si", 0.3357, 0.1685, 0.5949], ["Si", 0.5007, 0.5037, 0.5953], ["Si", 0.6681, 0.8342, 0.594], ["Si", 0.502, 0.0037, 0.594], ["Si", 0.669, 0.335, 0.5949], ["Si", 0.835, 0.6679, 0.5944], ["Si", 0.8336, 0.1663, 0.5944], ["C", 0.1677, 0.6688, 0.5801], ["C", 0.335, 0.0017, 0.5804], ["C", 0.1688, 0.1691, 0.5801], ["C", 0.3342, 0.5021, 0.5807], ["C", 0.5004, 0.8343, 0.581], ["C", 0.5018, 0.3367, 0.5815], ["C", 0.6685, 0.6676, 0.5808], ["C", 0.8343, 0.0006, 0.58], ["C", 0.669, 0.1684, 0.5806], ["C", 0.8355, 0.5024, 0.5806], ["C", 0.0033, 0.8347, 0.5813], ["C", 0.0002, 0.3354, 0.581], ["Si", 0.1668, 0.6671, 0.5394], ["Si", 0.3335, 0.0001, 0.5396], ["Si", 0.1672, 0.1672, 0.5393], ["Si", 0.3336, 0.5003, 0.5396], ["Si", 0.4998, 0.8334, 0.5397], ["Si", 0.5003, 0.3341, 0.5401], ["Si", 0.6668, 0.6664, 0.5397], ["Si", 0.8332, 0.0001, 0.5393], ["Si", 0.6671, 0.167, 0.5397], ["Si", 0.8336, 0.5004, 0.5397], ["Si", 0.0006, 0.8333, 0.5397], ["Si", 0.9997, 0.3337, 0.5396], ["C", 0.1667, 0.5, 0.5259], ["C", 0.3333, 0.8333, 0.5259], ["C", 0.1667, 1.0, 0.5259], ["C", 0.3333, 0.3333, 0.5259], ["C", 0.5, 0.6667, 0.5259], ["C", 0.5, 0.1667, 0.5259], ["C", 0.6667, 0.5, 0.5259], ["C", 0.8333, 0.8333, 0.5259], ["C", 0.6667, 1.0, 0.5259], ["C", 0.8333, 0.3333, 0.5259], ["C", 0.0, 0.6667, 0.5259], ["C", 0.0, 0.1667, 0.5259], ["Si", 0.1667, 0.5, 0.4848], ["Si", 0.3333, 0.8333, 0.4848], ["Si", 0.1667, 1.0, 0.4848], ["Si", 0.3333, 0.3333, 0.4848], ["Si", 0.5, 0.6667, 0.4848], ["Si", 0.5, 0.1667, 0.4848], ["Si", 0.6667, 0.5, 0.4848], ["Si", 0.8333, 0.8333, 0.4848], ["Si", 0.6667, 1.0, 0.4848], ["Si", 0.8333, 0.3333, 0.4848], ["Si", 0.0, 0.6667, 0.4848], ["Si", 0.0, 0.1667, 0.4848], ["C", 0.1667, 0.6667, 0.4712], ["C", 0.3333, 0.0, 0.4712], ["C", 0.1667, 0.1667, 0.4712], ["C", 0.3333, 0.5, 0.4712], ["C", 0.5, 0.8333, 0.4712], ["C", 0.5, 0.3333, 0.4712], ["C", 0.6667, 0.6667, 0.4712], ["C", 0.8333, 0.0, 0.4712], ["C", 0.6667, 0.1667, 0.4712], ["C", 0.8333, 0.5, 0.4712], ["C", 0.0, 0.8333, 0.4712], ["C", 0.0, 0.3333, 0.4712], ["Si", 0.1667, 0.6667, 0.4302], ["Si", 0.3333, 0.0, 0.4302], ["Si", 0.1667, 0.1667, 0.4302], ["Si", 0.3333, 0.5, 0.4302], ["Si", 0.5, 0.8333, 0.4302], ["Si", 0.5, 0.3333, 0.4302], ["Si", 0.6667, 0.6667, 0.4302], ["Si", 0.8333, 0.0, 0.4302], ["Si", 0.6667, 0.1667, 0.4302], ["Si", 0.8333, 0.5, 0.4302], ["Si", 0.0, 0.8333, 0.4302], ["Si", 0.0, 0.3333, 0.4302], ["C", 1.0, 0.5, 0.4167], ["C", 0.1667, 0.8333, 0.4167], ["C", 0.0, 0.0, 0.4167], ["C", 0.1667, 0.3333, 0.4167], ["C", 0.3333, 0.6667, 0.4167], ["C", 0.3333, 0.1667, 0.4167], ["C", 0.5, 0.5, 0.4167], ["C", 0.6667, 0.8333, 0.4167], ["C", 0.5, 1.0, 0.4167], ["C", 0.6667, 0.3333, 0.4167], ["C", 0.8333, 0.6667, 0.4167], ["C", 0.8333, 0.1667, 0.4167], ["Si", 1.0, 0.5, 0.3757], ["Si", 0.1667, 0.8333, 0.3757], ["Si", 0.0, 0.0, 0.3757], ["Si", 0.1667, 0.3333, 0.3757], ["Si", 0.3333, 0.6667, 0.3757], ["Si", 0.3333, 0.1667, 0.3757], ["Si", 0.5, 0.5, 0.3757], ["Si", 0.6667, 0.8333, 0.3757], ["Si", 0.5, 1.0, 0.3757], ["Si", 0.6667, 0.3333, 0.3757], ["Si", 0.8333, 0.6667, 0.3757], ["Si", 0.8333, 0.1667, 0.3757], ["C", 0.1667, 0.6667, 0.362], ["C", 0.3333, 0.0, 0.362], ["C", 0.1667, 0.1667, 0.362], ["C", 0.3333, 0.5, 0.362], ["C", 0.5, 0.8333, 0.362], ["C", 0.5, 0.3333, 0.362], ["C", 0.6667, 0.6667, 0.362], ["C", 0.8333, 0.0, 0.362], ["C", 0.6667, 0.1667, 0.362], ["C", 0.8333, 0.5, 0.362], ["C", 0.0, 0.8333, 0.362], ["C", 0.0, 0.3333, 0.362], ["H", 0.1667, 0.6667, 0.3388], ["H", 0.3333, 0.0, 0.3388], ["H", 0.1667, 0.1667, 0.3388], ["H", 0.3333, 0.5, 0.3388], ["H", 0.5, 0.8333, 0.3388], ["H", 0.5, 0.3333, 0.3388], ["H", 0.6667, 0.6667, 0.3388], ["H", 0.8333, 0.0, 0.3388], ["H", 0.6667, 0.1667, 0.3388], ["H", 0.8333, 0.5, 0.3388], ["H", 0.0, 0.8333, 0.3388], ["H", 0.0, 0.3333, 0.3388], ["Si", 0.9998, 0.504, 0.9989], ["Si", 0.1655, 0.8343, 0.9993], ["Si", 0.9997, 0.0017, 0.9998], ["Si", 0.1717, 0.3385, 0.999], ["Si", 0.3336, 0.669, 0.9989], ["Si", 0.3305, 0.1686, 0.9987], ["Si", 0.5036, 0.5069, 0.9988], ["Si", 0.6665, 0.8392, 0.9999], ["Si", 0.4987, 0.0045, 0.9997], ["Si", 0.6677, 0.337, 0.9999], ["Si", 0.8334, 0.67, 0.0004], ["Si", 0.8382, 0.1699, 0.0002], ["C", 0.1673, 0.6688, 0.0129], ["C", 0.3321, 0.0027, 0.0129], ["C", 0.1668, 0.1698, 0.0133], ["C", 0.3359, 0.5045, 0.0131], ["C", 0.4982, 0.837, 0.0129], ["C", 0.4993, 0.3356, 0.0122], ["C", 0.6678, 0.6718, 0.0136], ["C", 0.8342, 0.0023, 0.0138], ["C", 0.6675, 0.1691, 0.0131], ["C", 0.8334, 0.5024, 0.0136], ["C", 0.0009, 0.8354, 0.0133], ["C", 0.004, 0.3386, 0.0127], ["Si", 0.1668, 0.6669, 0.0541], ["Si", 0.333, 0.0005, 0.0542], ["Si", 0.1668, 0.1674, 0.0543], ["Si", 0.3337, 0.5008, 0.0542], ["Si", 0.4994, 0.8338, 0.0542], ["Si", 0.4996, 0.3337, 0.0539], ["Si", 0.6667, 0.6675, 0.0544], ["Si", 0.8335, 0.0002, 0.0546], ["Si", 0.6667, 0.1669, 0.0543], ["Si", 0.8334, 0.5003, 0.0545], ["Si", 0.0002, 0.8337, 0.0544], ["Si", 0.0011, 0.3345, 0.0541], ["C", 0.1667, 0.5, 0.0681], ["C", 0.3333, 0.8333, 0.0681], ["C", 0.1667, 1.0, 0.0681], ["C", 0.3333, 0.3333, 0.0681], ["C", 0.5, 0.6667, 0.0681], ["C", 0.5, 0.1667, 0.0681], ["C", 0.6667, 0.5, 0.0681], ["C", 0.8333, 0.8333, 0.0681], ["C", 0.6667, 1.0, 0.0681], ["C", 0.8333, 0.3333, 0.0681], ["C", 0.0, 0.6667, 0.0681], ["C", 0.0, 0.1667, 0.0681], ["Si", 0.1667, 0.5, 0.1091], ["Si", 0.3333, 0.8333, 0.1091], ["Si", 0.1667, 1.0, 0.1091], ["Si", 0.3333, 0.3333, 0.1091], ["Si", 0.5, 0.6667, 0.1091], ["Si", 0.5, 0.1667, 0.1091], ["Si", 0.6667, 0.5, 0.1091], ["Si", 0.8333, 0.8333, 0.1091], ["Si", 0.6667, 1.0, 0.1091], ["Si", 0.8333, 0.3333, 0.1091], ["Si", 0.0, 0.6667, 0.1091], ["Si", 0.0, 0.1667, 0.1091], ["C", 0.1667, 0.6667, 0.1228], ["C", 0.3333, 0.0, 0.1228], ["C", 0.1667, 0.1667, 0.1228], ["C", 0.3333, 0.5, 0.1228], ["C", 0.5, 0.8333, 0.1228], ["C", 0.5, 0.3333, 0.1228], ["C", 0.6667, 0.6667, 0.1228], ["C", 0.8333, 0.0, 0.1228], ["C", 0.6667, 0.1667, 0.1228], ["C", 0.8333, 0.5, 0.1228], ["C", 0.0, 0.8333, 0.1228], ["C", 0.0, 0.3333, 0.1228], ["Si", 0.1667, 0.6667, 0.1637], ["Si", 0.3333, 0.0, 0.1637], ["Si", 0.1667, 0.1667, 0.1637], ["Si", 0.3333, 0.5, 0.1637], ["Si", 0.5, 0.8333, 0.1637], ["Si", 0.5, 0.3333, 0.1637], ["Si", 0.6667, 0.6667, 0.1637], ["Si", 0.8333, 0.0, 0.1637], ["Si", 0.6667, 0.1667, 0.1637], ["Si", 0.8333, 0.5, 0.1637], ["Si", 0.0, 0.8333, 0.1637], ["Si", 0.0, 0.3333, 0.1637], ["C", 1.0, 0.5, 0.1772], ["C", 0.1667, 0.8333, 0.1772], ["C", 0.0, 0.0, 0.1772], ["C", 0.1667, 0.3333, 0.1772], ["C", 0.3333, 0.6667, 0.1772], ["C", 0.3333, 0.1667, 0.1772], ["C", 0.5, 0.5, 0.1772], ["C", 0.6667, 0.8333, 0.1772], ["C", 0.5, 1.0, 0.1772], ["C", 0.6667, 0.3333, 0.1772], ["C", 0.8333, 0.6667, 0.1772], ["C", 0.8333, 0.1667, 0.1772], ["Si", 1.0, 0.5, 0.2183], ["Si", 0.1667, 0.8333, 0.2183], ["Si", 0.0, 0.0, 0.2183], ["Si", 0.1667, 0.3333, 0.2183], ["Si", 0.3333, 0.6667, 0.2183], ["Si", 0.3333, 0.1667, 0.2183], ["Si", 0.5, 0.5, 0.2183], ["Si", 0.6667, 0.8333, 0.2183], ["Si", 0.5, 1.0, 0.2183], ["Si", 0.6667, 0.3333, 0.2183], ["Si", 0.8333, 0.6667, 0.2183], ["Si", 0.8333, 0.1667, 0.2183], ["C", 0.1667, 0.6667, 0.232], ["C", 0.3333, 0.0, 0.232], ["C", 0.1667, 0.1667, 0.232], ["C", 0.3333, 0.5, 0.232], ["C", 0.5, 0.8333, 0.232], ["C", 0.5, 0.3333, 0.232], ["C", 0.6667, 0.6667, 0.232], ["C", 0.8333, 0.0, 0.232], ["C", 0.6667, 0.1667, 0.232], ["C", 0.8333, 0.5, 0.232], ["C", 0.0, 0.8333, 0.232], ["C", 0.0, 0.3333, 0.232], ["H", 0.1667, 0.6667, 0.2552], ["H", 0.3333, 0.0, 0.2552], ["H", 0.1667, 0.1667, 0.2552], ["H", 0.3333, 0.5, 0.2552], ["H", 0.5, 0.8333, 0.2552], ["H", 0.5, 0.3333, 0.2552], ["H", 0.6667, 0.6667, 0.2552], ["H", 0.8333, 0.0, 0.2552], ["H", 0.6667, 0.1667, 0.2552], ["H", 0.8333, 0.5, 0.2552], ["H", 0.0, 0.8333, 0.2552], ["H", 0.0, 0.3333, 0.2552], ["O", 0.8522, 0.2061, 0.794], ["Sc", 0.5025, 0.8471, 0.9341], ["O", 0.8044, 0.316, 0.9083], ["O", 0.4218, 0.9008, 0.6805], ["O", 0.6694, 0.6703, 0.8433], ["Sc", 0.1479, 0.3564, 0.8852], ["O", 0.1801, 0.999, 0.682], ["O", 0.1687, 0.8318, 0.9634], ["O", 0.4954, 0.5219, 0.6308], ["Sc", 0.9976, 0.2008, 0.8241], ["O", 0.5523, 0.8611, 0.7352], ["O", 0.2235, 0.5798, 0.6805], ["Sc", 0.6697, 0.6715, 0.659], ["O", 0.3108, 0.6577, 0.6298], ["Sc", 0.3805, 0.3396, 0.7846], ["O", 0.3249, 0.8422, 0.9168], ["O", 0.9626, 0.0217, 0.8018], ["Al", 0.893, 0.5005, 0.7197], ["Sc", 0.8213, 0.1391, 0.8885], ["O", 0.8432, 0.0525, 0.7434], ["O", 0.359, 0.3709, 0.687], ["O", 0.6884, 0.5165, 0.6812], ["Sc", 0.7792, 0.3266, 0.7726], ["O", 0.7041, 0.7304, 0.7431], ["Sc", 0.0091, 0.8524, 0.6572], ["O", 0.6507, 0.0253, 0.9124], ["O", 0.4452, 0.3116, 0.829], ["Sc", 0.1362, 0.1607, 0.9403], ["O", 0.844, 0.8359, 0.6808], ["Sc", 0.599, 0.9349, 0.6582], ["O", 0.9819, 0.3349, 0.8589], ["O", 0.9502, 0.8474, 0.8514], ["Sc", 0.2994, 0.9894, 0.9364], ["O", 0.3828, 0.2907, 0.7439], ["Sc", 0.2019, 0.1862, 0.7061], ["O", 0.031, 0.1831, 0.6809], ["O", 0.8539, 0.8534, 0.905], ["Sc", 0.3677, 0.7232, 0.7096], ["O", 0.3013, 0.862, 0.7294], ["O", 0.778, 0.4867, 0.7941], ["O", 0.1782, 0.8296, 0.631], ["Sc", 0.3731, 0.0512, 0.6598], ["O", 0.8454, 0.1564, 0.63], ["Al", 0.7259, 0.0428, 0.7729], ["O", 0.9865, 0.6229, 0.907], ["Sc", 0.7126, 0.7275, 0.9361], ["O", 0.7126, 0.4223, 0.7367], ["Sc", 0.7316, 0.8772, 0.7126], ["Sc", 0.7656, 0.6014, 0.7599], ["Sc", 0.3677, 0.5131, 0.934], ["O", 0.8432, 0.1729, 0.9651], ["O", 0.5114, 0.5218, 0.9637], ["O", 0.1595, 0.326, 0.6295], ["Sc", 0.9089, 0.2263, 0.7081], ["O", 0.8284, 0.6676, 0.9649], ["O", 0.1575, 0.2062, 0.8545], ["Al", 0.1612, 0.6616, 0.6526], ["O", 0.0029, 0.0052, 0.9645], ["O", 0.3326, 0.5966, 0.7483], ["Sc", 0.7995, 0.6795, 0.8769], ["O", 0.849, 0.041, 0.8537], ["O", 0.3142, 0.1558, 0.9627], ["O", 0.668, 0.8326, 0.6294], ["O", 0.7011, 0.5593, 0.9129], ["O", 0.4969, 0.0143, 0.9629], ["Sc", 0.1564, 0.6555, 0.9338], ["Sc", 0.1208, 0.8493, 0.7179], ["O", 0.3328, 0.6681, 0.9626], ["Sc", 0.5111, 0.0284, 0.7207], ["O", 0.7784, 0.4944, 0.8566], ["O", 0.336, 0.1604, 0.6296], ["O", 0.8381, 0.6721, 0.6307], ["O", 0.192, 0.5158, 0.9112], ["O", 0.0095, 0.173, 0.9065], ["Sc", 0.0343, 0.1029, 0.7627], ["O", 0.8761, 0.3871, 0.6904], ["Al", 0.0036, 0.1657, 0.6442], ["O", 0.3343, 0.3669, 0.8997], ["Sc", 0.1474, 0.4323, 0.758], ["O", 0.5532, 0.5381, 0.7855], ["O", 0.5056, 0.0109, 0.6294], ["Sc", 0.0138, 0.9984, 0.8804], ["O", 0.1722, 0.3096, 0.7895], ["Sc", 0.5386, 0.7135, 0.7663], ["O", 0.1907, 0.342, 0.9632], ["O", 0.5472, 0.7329, 0.683], ["Sc", 0.5303, 0.3678, 0.7084], ["Sc", 0.6961, 0.1788, 0.9431], ["O", 0.1067, 0.0126, 0.7367], ["O", 0.9542, 0.4098, 0.7449], ["Sc", 0.8202, 0.5117, 0.9377], ["Sc", 0.8247, 0.4791, 0.6568], ["O", 0.6553, 0.8825, 0.7939], ["O", 0.6592, 0.8458, 0.9646], ["O", 0.0386, 0.6926, 0.6775], ["O", 0.6759, 0.3382, 0.9639], ["Sc", 0.3411, 0.2412, 0.8693], ["O", 0.0067, 0.0124, 0.6288], ["O", 0.4851, 0.1739, 0.6953], ["O", 0.6305, 0.1283, 0.7583], ["O", 0.9965, 0.5175, 0.9634], ["Sc", 0.9158, 0.4647, 0.878], ["Sc", 0.3195, 0.4848, 0.6577], ["O", 0.954, 0.6706, 0.7364], ["O", 0.6834, 0.3403, 0.6297], ["O", 0.7172, 0.0541, 0.6929], ["O", 0.0107, 0.522, 0.6303], ["Sc", 0.6447, 0.4904, 0.8252], ["Sc", 0.7977, 0.8725, 0.827], ["O", 0.2162, 0.0683, 0.9034], ["O", 0.1027, 0.273, 0.732], ["O", 0.5238, 0.6923, 0.9168]]}, "structure_after_r2scan": {"lattice_angstrom": [[9.228, 5.328, 0.0], [-9.228, 5.328, 0.0], [0.0, 0.0, 46.137]], "sites_fractional": [["Si", 0.0019, 0.5012, 0.5942], ["Si", 0.1718, 0.8326, 0.5945], ["Si", 0.0013, 0.9994, 0.5929], ["Si", 0.1673, 0.3322, 0.5934], ["Si", 0.3316, 0.6654, 0.5946], ["Si", 0.3351, 0.1648, 0.5952], ["Si", 0.4992, 0.4992, 0.595], ["Si", 0.6676, 0.8308, 0.5942], ["Si", 0.5019, 0.0005, 0.5943], ["Si", 0.669, 0.3324, 0.5949], ["Si", 0.8334, 0.6637, 0.5943], ["Si", 0.8341, 0.1646, 0.5944], ["C", 0.1676, 0.6664, 0.5802], ["C", 0.3349, 0.9991, 0.5806], ["C", 0.1686, 0.1663, 0.5804], ["C", 0.3334, 0.4994, 0.581], ["C", 0.5004, 0.8318, 0.5812], ["C", 0.5011, 0.3332, 0.5816], ["C", 0.6674, 0.6644, 0.5809], ["C", 0.8336, 0.9979, 0.5802], ["C", 0.6684, 0.1658, 0.5809], ["C", 0.8351, 0.4996, 0.5806], ["C", 0.0023, 0.8319, 0.5816], ["C", 0.0006, 0.3334, 0.5809], ["Si", 0.1669, 0.6668, 0.5394], ["Si", 0.3336, 0.9997, 0.5397], ["Si", 0.1673, 0.1668, 0.5395], ["Si", 0.3332, 0.4998, 0.5397], ["Si", 0.4998, 0.833, 0.5398], ["Si", 0.5001, 0.3333, 0.5401], ["Si", 0.6667, 0.6659, 0.5397], ["Si", 0.8329, 0.9995, 0.5394], ["Si", 0.667, 0.1664, 0.5398], ["Si", 0.8335, 0.4999, 0.5396], ["Si", 0.0005, 0.8329, 0.5397], ["Si", 0.9998, 0.3334, 0.5396], ["C", 0.1667, 0.5, 0.5259], ["C", 0.3333, 0.8333, 0.5259], ["C", 0.1667, 1.0, 0.5259], ["C", 0.3333, 0.3333, 0.5259], ["C", 0.5, 0.6667, 0.5259], ["C", 0.5, 0.1667, 0.5259], ["C", 0.6667, 0.5, 0.5259], ["C", 0.8333, 0.8333, 0.5259], ["C", 0.6667, 1.0, 0.5259], ["C", 0.8333, 0.3333, 0.5259], ["C", 0.0, 0.6667, 0.5259], ["C", 0.0, 0.1667, 0.5259], ["Si", 0.1667, 0.5, 0.4848], ["Si", 0.3333, 0.8333, 0.4848], ["Si", 0.1667, 1.0, 0.4848], ["Si", 0.3333, 0.3333, 0.4848], ["Si", 0.5, 0.6667, 0.4848], ["Si", 0.5, 0.1667, 0.4848], ["Si", 0.6667, 0.5, 0.4848], ["Si", 0.8333, 0.8333, 0.4848], ["Si", 0.6667, 1.0, 0.4848], ["Si", 0.8333, 0.3333, 0.4848], ["Si", 0.0, 0.6667, 0.4848], ["Si", 0.0, 0.1667, 0.4848], ["C", 0.1667, 0.6667, 0.4712], ["C", 0.3333, 0.0, 0.4712], ["C", 0.1667, 0.1667, 0.4712], ["C", 0.3333, 0.5, 0.4712], ["C", 0.5, 0.8333, 0.4712], ["C", 0.5, 0.3333, 0.4712], ["C", 0.6667, 0.6667, 0.4712], ["C", 0.8333, 0.0, 0.4712], ["C", 0.6667, 0.1667, 0.4712], ["C", 0.8333, 0.5, 0.4712], ["C", 0.0, 0.8333, 0.4712], ["C", 0.0, 0.3333, 0.4712], ["Si", 0.1667, 0.6667, 0.4302], ["Si", 0.3333, 0.0, 0.4302], ["Si", 0.1667, 0.1667, 0.4302], ["Si", 0.3333, 0.5, 0.4302], ["Si", 0.5, 0.8333, 0.4302], ["Si", 0.5, 0.3333, 0.4302], ["Si", 0.6667, 0.6667, 0.4302], ["Si", 0.8333, 0.0, 0.4302], ["Si", 0.6667, 0.1667, 0.4302], ["Si", 0.8333, 0.5, 0.4302], ["Si", 0.0, 0.8333, 0.4302], ["Si", 0.0, 0.3333, 0.4302], ["C", 1.0, 0.5, 0.4167], ["C", 0.1667, 0.8333, 0.4167], ["C", 0.0, 0.0, 0.4167], ["C", 0.1667, 0.3333, 0.4167], ["C", 0.3333, 0.6667, 0.4167], ["C", 0.3333, 0.1667, 0.4167], ["C", 0.5, 0.5, 0.4167], ["C", 0.6667, 0.8333, 0.4167], ["C", 0.5, 1.0, 0.4167], ["C", 0.6667, 0.3333, 0.4167], ["C", 0.8333, 0.6667, 0.4167], ["C", 0.8333, 0.1667, 0.4167], ["Si", 1.0, 0.5, 0.3757], ["Si", 0.1667, 0.8333, 0.3757], ["Si", 0.0, 0.0, 0.3757], ["Si", 0.1667, 0.3333, 0.3757], ["Si", 0.3333, 0.6667, 0.3757], ["Si", 0.3333, 0.1667, 0.3757], ["Si", 0.5, 0.5, 0.3757], ["Si", 0.6667, 0.8333, 0.3757], ["Si", 0.5, 1.0, 0.3757], ["Si", 0.6667, 0.3333, 0.3757], ["Si", 0.8333, 0.6667, 0.3757], ["Si", 0.8333, 0.1667, 0.3757], ["C", 0.1667, 0.6667, 0.362], ["C", 0.3333, 0.0, 0.362], ["C", 0.1667, 0.1667, 0.362], ["C", 0.3333, 0.5, 0.362], ["C", 0.5, 0.8333, 0.362], ["C", 0.5, 0.3333, 0.362], ["C", 0.6667, 0.6667, 0.362], ["C", 0.8333, 0.0, 0.362], ["C", 0.6667, 0.1667, 0.362], ["C", 0.8333, 0.5, 0.362], ["C", 0.0, 0.8333, 0.362], ["C", 0.0, 0.3333, 0.362], ["H", 0.1667, 0.6667, 0.3388], ["H", 0.3333, 0.0, 0.3388], ["H", 0.1667, 0.1667, 0.3388], ["H", 0.3333, 0.5, 0.3388], ["H", 0.5, 0.8333, 0.3388], ["H", 0.5, 0.3333, 0.3388], ["H", 0.6667, 0.6667, 0.3388], ["H", 0.8333, 0.0, 0.3388], ["H", 0.6667, 0.1667, 0.3388], ["H", 0.8333, 0.5, 0.3388], ["H", 0.0, 0.8333, 0.3388], ["H", 0.0, 0.3333, 0.3388], ["Si", 0.9973, 0.5011, 0.9992], ["Si", 0.1628, 0.8308, 0.9997], ["Si", 0.9977, 0.999, 0.9999], ["Si", 0.1686, 0.3348, 0.9994], ["Si", 0.3302, 0.6651, 0.999], ["Si", 0.3287, 0.1658, 0.9989], ["Si", 0.5009, 0.5038, 0.999], ["Si", 0.6645, 0.836, 0.9998], ["Si", 0.4966, 0.0012, 0.9999], ["Si", 0.6654, 0.3334, 0.0001], ["Si", 0.8307, 0.6668, 0.0004], ["Si", 0.8361, 0.1668, 0.0004], ["C", 0.165, 0.666, 0.0131], ["C", 0.3302, 1.0, 0.0129], ["C", 0.165, 0.1672, 0.0135], ["C", 0.3334, 0.5014, 0.0131], ["C", 0.4961, 0.8338, 0.0128], ["C", 0.4976, 0.3333, 0.0121], ["C", 0.6656, 0.6691, 0.0136], ["C", 0.8322, 0.9994, 0.0138], ["C", 0.6657, 0.1662, 0.0132], ["C", 0.8312, 0.4998, 0.0136], ["C", 0.9985, 0.8327, 0.0133], ["C", 0.0018, 0.336, 0.0128], ["Si", 0.1664, 0.6663, 0.0542], ["Si", 0.3326, 0.9999, 0.0542], ["Si", 0.1665, 0.1669, 0.0543], ["Si", 0.3333, 0.5003, 0.0542], ["Si", 0.499, 0.8332, 0.0542], ["Si", 0.4993, 0.3333, 0.0539], ["Si", 0.6664, 0.6671, 0.0544], ["Si", 0.8332, 0.9996, 0.0545], ["Si", 0.6663, 0.1663, 0.0544], ["Si", 0.833, 0.4998, 0.0545], ["Si", 0.9997, 0.8332, 0.0544], ["Si", 0.0007, 0.3341, 0.0541], ["C", 0.1667, 0.5, 0.0681], ["C", 0.3333, 0.8333, 0.0681], ["C", 0.1667, 1.0, 0.0681], ["C", 0.3333, 0.3333, 0.0681], ["C", 0.5, 0.6667, 0.0681], ["C", 0.5, 0.1667, 0.0681], ["C", 0.6667, 0.5, 0.0681], ["C", 0.8333, 0.8333, 0.0681], ["C", 0.6667, 1.0, 0.0681], ["C", 0.8333, 0.3333, 0.0681], ["C", 0.0, 0.6667, 0.0681], ["C", 0.0, 0.1667, 0.0681], ["Si", 0.1667, 0.5, 0.1091], ["Si", 0.3333, 0.8333, 0.1091], ["Si", 0.1667, 1.0, 0.1091], ["Si", 0.3333, 0.3333, 0.1091], ["Si", 0.5, 0.6667, 0.1091], ["Si", 0.5, 0.1667, 0.1091], ["Si", 0.6667, 0.5, 0.1091], ["Si", 0.8333, 0.8333, 0.1091], ["Si", 0.6667, 1.0, 0.1091], ["Si", 0.8333, 0.3333, 0.1091], ["Si", 0.0, 0.6667, 0.1091], ["Si", 0.0, 0.1667, 0.1091], ["C", 0.1667, 0.6667, 0.1228], ["C", 0.3333, 0.0, 0.1228], ["C", 0.1667, 0.1667, 0.1228], ["C", 0.3333, 0.5, 0.1228], ["C", 0.5, 0.8333, 0.1228], ["C", 0.5, 0.3333, 0.1228], ["C", 0.6667, 0.6667, 0.1228], ["C", 0.8333, 0.0, 0.1228], ["C", 0.6667, 0.1667, 0.1228], ["C", 0.8333, 0.5, 0.1228], ["C", 0.0, 0.8333, 0.1228], ["C", 0.0, 0.3333, 0.1228], ["Si", 0.1667, 0.6667, 0.1637], ["Si", 0.3333, 0.0, 0.1637], ["Si", 0.1667, 0.1667, 0.1637], ["Si", 0.3333, 0.5, 0.1637], ["Si", 0.5, 0.8333, 0.1637], ["Si", 0.5, 0.3333, 0.1637], ["Si", 0.6667, 0.6667, 0.1637], ["Si", 0.8333, 0.0, 0.1637], ["Si", 0.6667, 0.1667, 0.1637], ["Si", 0.8333, 0.5, 0.1637], ["Si", 0.0, 0.8333, 0.1637], ["Si", 0.0, 0.3333, 0.1637], ["C", 1.0, 0.5, 0.1772], ["C", 0.1667, 0.8333, 0.1772], ["C", 0.0, 0.0, 0.1772], ["C", 0.1667, 0.3333, 0.1772], ["C", 0.3333, 0.6667, 0.1772], ["C", 0.3333, 0.1667, 0.1772], ["C", 0.5, 0.5, 0.1772], ["C", 0.6667, 0.8333, 0.1772], ["C", 0.5, 1.0, 0.1772], ["C", 0.6667, 0.3333, 0.1772], ["C", 0.8333, 0.6667, 0.1772], ["C", 0.8333, 0.1667, 0.1772], ["Si", 1.0, 0.5, 0.2183], ["Si", 0.1667, 0.8333, 0.2183], ["Si", 0.0, 0.0, 0.2183], ["Si", 0.1667, 0.3333, 0.2183], ["Si", 0.3333, 0.6667, 0.2183], ["Si", 0.3333, 0.1667, 0.2183], ["Si", 0.5, 0.5, 0.2183], ["Si", 0.6667, 0.8333, 0.2183], ["Si", 0.5, 1.0, 0.2183], ["Si", 0.6667, 0.3333, 0.2183], ["Si", 0.8333, 0.6667, 0.2183], ["Si", 0.8333, 0.1667, 0.2183], ["C", 0.1667, 0.6667, 0.232], ["C", 0.3333, 0.0, 0.232], ["C", 0.1667, 0.1667, 0.232], ["C", 0.3333, 0.5, 0.232], ["C", 0.5, 0.8333, 0.232], ["C", 0.5, 0.3333, 0.232], ["C", 0.6667, 0.6667, 0.232], ["C", 0.8333, 0.0, 0.232], ["C", 0.6667, 0.1667, 0.232], ["C", 0.8333, 0.5, 0.232], ["C", 0.0, 0.8333, 0.232], ["C", 0.0, 0.3333, 0.232], ["H", 0.1667, 0.6667, 0.2552], ["H", 0.3333, 0.0, 0.2552], ["H", 0.1667, 0.1667, 0.2552], ["H", 0.3333, 0.5, 0.2552], ["H", 0.5, 0.8333, 0.2552], ["H", 0.5, 0.3333, 0.2552], ["H", 0.6667, 0.6667, 0.2552], ["H", 0.8333, 0.0, 0.2552], ["H", 0.6667, 0.1667, 0.2552], ["H", 0.8333, 0.5, 0.2552], ["H", 0.0, 0.8333, 0.2552], ["H", 0.0, 0.3333, 0.2552], ["O", 0.8347, 0.1721, 0.7944], ["Sc", 0.4971, 0.839, 0.9346], ["O", 0.802, 0.3064, 0.9088], ["O", 0.4006, 0.8736, 0.6806], ["O", 0.6642, 0.6472, 0.845], ["Sc", 0.1383, 0.3405, 0.8851], ["O", 0.1691, 0.982, 0.6823], ["O", 0.1642, 0.8252, 0.9638], ["O", 0.4921, 0.5109, 0.6307], ["Sc", 0.9864, 0.1746, 0.8246], ["O", 0.5324, 0.8285, 0.7352], ["O", 0.2107, 0.5606, 0.6799], ["Sc", 0.6648, 0.6517, 0.6585], ["O", 0.314, 0.6573, 0.6304], ["Sc", 0.3679, 0.3137, 0.7864], ["O", 0.3189, 0.8337, 0.9174], ["O", 0.9501, 0.9929, 0.8025], ["Al", 0.8707, 0.4652, 0.7219], ["Sc", 0.8127, 0.1262, 0.8882], ["O", 0.8246, 0.0143, 0.7437], ["O", 0.3448, 0.35, 0.6879], ["O", 0.68, 0.4957, 0.6817], ["Sc", 0.757, 0.2911, 0.774], ["O", 0.6711, 0.6826, 0.7414], ["Sc", 0.0014, 0.8425, 0.6563], ["O", 0.6433, 0.0168, 0.9124], ["O", 0.4348, 0.2874, 0.8315], ["Sc", 0.1345, 0.1558, 0.9402], ["O", 0.8345, 0.8148, 0.6816], ["Sc", 0.5752, 0.9032, 0.6582], ["O", 0.971, 0.3129, 0.8586], ["O", 0.9447, 0.8307, 0.8526], ["Sc", 0.2968, 0.9825, 0.9377], ["O", 0.3704, 0.2692, 0.7455], ["Sc", 0.1863, 0.1622, 0.7061], ["O", 0.0173, 0.1617, 0.6811], ["O", 0.8432, 0.834, 0.9058], ["Sc", 0.3472, 0.6946, 0.7107], ["O", 0.2818, 0.832, 0.7296], ["O", 0.7572, 0.4538, 0.795], ["O", 0.1766, 0.8253, 0.6311], ["Sc", 0.3617, 0.0341, 0.6593], ["O", 0.8493, 0.1586, 0.6297], ["Al", 0.7103, 0.0096, 0.7731], ["O", 0.9756, 0.6163, 0.9068], ["Sc", 0.6971, 0.7093, 0.9366], ["O", 0.6922, 0.3893, 0.7382], ["Sc", 0.7106, 0.8427, 0.7128], ["Sc", 0.7458, 0.5697, 0.7609], ["Sc", 0.355, 0.5024, 0.935], ["O", 0.8402, 0.1672, 0.9654], ["O", 0.5058, 0.5178, 0.9637], ["O", 0.1593, 0.3215, 0.63], ["Sc", 0.8888, 0.1945, 0.708], ["O", 0.8224, 0.6603, 0.9648], ["O", 0.1479, 0.1883, 0.8554], ["Al", 0.1603, 0.6546, 0.6523], ["O", 0.0017, 0.0021, 0.9646], ["O", 0.3111, 0.5657, 0.749], ["Sc", 0.8001, 0.66, 0.8785], ["O", 0.8386, 0.0186, 0.8545], ["O", 0.3119, 0.1515, 0.963], ["O", 0.6656, 0.8231, 0.6298], ["O", 0.6881, 0.5414, 0.9137], ["O", 0.4933, 0.0082, 0.9631], ["Sc", 0.1487, 0.6488, 0.9337], ["Sc", 0.1011, 0.8193, 0.7169], ["O", 0.3252, 0.6606, 0.9626], ["Sc", 0.4919, 0.9989, 0.7207], ["O", 0.7784, 0.4757, 0.8575], ["O", 0.3331, 0.1526, 0.6301], ["O", 0.8343, 0.6632, 0.6307], ["O", 0.1737, 0.5032, 0.9099], ["O", 0.9987, 0.1581, 0.9067], ["Sc", 0.0182, 0.0708, 0.763], ["O", 0.864, 0.3635, 0.6917], ["Al", 0.0022, 0.1611, 0.644], ["O", 0.317, 0.3467, 0.9022], ["Sc", 0.1279, 0.3989, 0.7589], ["O", 0.5374, 0.5128, 0.7877], ["O", 0.502, 0.001, 0.63], ["Sc", 0.0019, 0.98, 0.8818], ["O", 0.1579, 0.2821, 0.7906], ["Sc", 0.518, 0.6803, 0.7667], ["O", 0.1855, 0.3361, 0.9634], ["O", 0.5281, 0.7006, 0.6822], ["Sc", 0.5167, 0.3459, 0.7085], ["Sc", 0.693, 0.1708, 0.9434], ["O", 0.0924, 0.9841, 0.7367], ["O", 0.933, 0.3765, 0.7468], ["Sc", 0.814, 0.5024, 0.9384], ["Sc", 0.8256, 0.467, 0.6576], ["O", 0.6413, 0.8496, 0.7938], ["O", 0.6543, 0.8383, 0.9644], ["O", 0.0337, 0.6819, 0.6766], ["O", 0.6724, 0.3301, 0.9641], ["Sc", 0.3277, 0.2196, 0.8717], ["O", 0.004, 0.0069, 0.629], ["O", 0.4701, 0.1498, 0.6962], ["O", 0.6143, 0.0937, 0.7583], ["O", 0.9929, 0.513, 0.9636], ["Sc", 0.9199, 0.4531, 0.8791], ["Sc", 0.3208, 0.4772, 0.6584], ["O", 0.9339, 0.6389, 0.7367], ["O", 0.6842, 0.338, 0.6297], ["O", 0.6964, 0.0224, 0.6933], ["O", 0.0101, 0.5167, 0.6302], ["Sc", 0.6339, 0.4646, 0.8276], ["Sc", 0.7871, 0.8478, 0.8284], ["O", 0.2084, 0.0542, 0.9043], ["O", 0.0815, 0.2401, 0.7328], ["O", 0.51, 0.6796, 0.9169]]}, "definitions": "The barrier for holes is the channel's valence edge less the insulator's, and that for electrons is the insulator's conduction edge less the channel's. By our own rule, the glass's valence edge passes over one filled level for every 20 anions, which in oxides usually puts it 0.2 to 0.7 eV under the highest, and with nitrogen can put it further. Its conduction edge passes over up to as many empty levels that are spread over fewer than ten atoms.", "run_times": ["r²SCAN and HSE06 on the channel's crystal (8 atoms): 8 s on 16 vCPUs (Intel Xeon).", "melt, quench and vibrations of the glass with PET-MAD, 6 runs (105 atoms): 1,690 to 1,758 s each on 4 vCPUs (AMD EPYC).", "r²SCAN relaxation of the glass in the DFT code, 6 runs (105 atoms): 90 to 302 s each on 16 vCPUs (AMD EPYC, Intel Xeon).", "levels of the glass in the DFT code, once with HSE06 and twice with dielectric-dependent PBE0, 6 runs (105 atoms): 228 to 776 s each on 16 vCPUs (AMD EPYC, Intel Xeon).", "melt and quench of the insulator on the channel with PET-MAD, 10 runs (280 atoms): 780 to 4,178 s each on 16 vCPUs (AMD EPYC).", "r²SCAN relaxation of the stack in the DFT code, 10 runs (376 atoms): 167 to 543 s each on 16 vCPUs (AMD EPYC, Intel Xeon)."]}